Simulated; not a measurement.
{"formula": "Sr8Rh3IrO16", "space_group": "I-4", "property": "electric field gradients and quadrupole couplings", "method": {"name": "r²SCAN", "program": "dft", "known_error": "These runs use the DFT code's usual PAW data, as the ground state did."}, "notes": ["The gradients are for atoms at rest. Vzz is the tensor's principal value of largest size. A coupling is the size of eQVzz/h, for the isotope's tabulated quadrupole moment Q (Stone, IAEA, INDC(NDS)-0833, 2021). A site's number counts its element's sites in the structure's order.", "Spin–orbit coupling is left out, which can move the gradients at and beside Ir. In our tests it moved some heavy elements' by next to nothing, and Bi's in Bi₂Se₃ by over half.", "The gradients are those of the magnetic state, whose order, uneven filling of the orbitals or slight distortion can give a site a gradient or an asymmetry that the structure's symmetry forbids. Where it makes a site's atoms differ, the largest is given. An NQR line leaves out the hyperfine field of that order, which would split it.", "The gradient at Ir depends on how its open d shell is filled, which spin–orbit coupling, left out here, can change. In our tests on four salts of Fe with nearly degenerate d orbitals, the splittings were mostly 1.6 to 3 times too large.", "The remaining notes are on the crystal's structure and ground state.", "Without a U, r²SCAN can turn an insulating oxide or halide with moments into a metal.", "The magnetic orders were compared without spin–orbit coupling, which is strong on Rh and Ir, and can change which is lowest.", "r²SCAN can give a metal moments that are too large, or that the real one lacks, and can choose the wrong order."], "caution": "Some of these results are doubtful; see the notes after them.", "values": {"sites": {"Sr1": {"Vzz_1e21_V_per_m2": -7.01, "asymmetry": 0.9, "isotope": "87Sr", "quadrupole_coupling_size_MHz": 51.7, "highest_NQR_line_MHz": 8.01}, "Sr2": {"Vzz_1e21_V_per_m2": -7.01, "asymmetry": 0.9, "isotope": "87Sr", "quadrupole_coupling_size_MHz": 51.7, "highest_NQR_line_MHz": 8.01}, "Sr3": {"Vzz_1e21_V_per_m2": 6.06, "asymmetry": 0.9, "isotope": "87Sr", "quadrupole_coupling_size_MHz": 44.7, "highest_NQR_line_MHz": 6.94}, "Sr4": {"Vzz_1e21_V_per_m2": 5.15, "asymmetry": 0.47, "isotope": "87Sr", "quadrupole_coupling_size_MHz": 38.0, "highest_NQR_line_MHz": 6.22}, "Rh1": {"Vzz_1e21_V_per_m2": 5.83, "asymmetry": 0.0}, "Rh2": {"Vzz_1e21_V_per_m2": 5.81, "asymmetry": 0.0}, "Rh3": {"Vzz_1e21_V_per_m2": null}, "Ir": {"Vzz_1e21_V_per_m2": 18.3, "asymmetry": 0.0, "Vzz_axis": "along c (towards a neighbouring O)", "isotope": "191Ir", "quadrupole_coupling_size_MHz": 360, "highest_NQR_line_MHz": 180}, "O1": {"Vzz_1e21_V_per_m2": 8.48, "asymmetry": 0.05, "isotope": "17O", "quadrupole_coupling_size_MHz": 5.25, "highest_NQR_line_MHz": 1.57}, "O2": {"Vzz_1e21_V_per_m2": 8.48, "asymmetry": 0.05, "isotope": "17O", "quadrupole_coupling_size_MHz": 5.25, "highest_NQR_line_MHz": 1.57}, "O3": {"Vzz_1e21_V_per_m2": 8.52, "asymmetry": 0.01, "isotope": "17O", "quadrupole_coupling_size_MHz": 5.27, "highest_NQR_line_MHz": 1.58}, "O4": {"Vzz_1e21_V_per_m2": 8.63, "asymmetry": 0.01, "isotope": "17O", "quadrupole_coupling_size_MHz": 5.34, "highest_NQR_line_MHz": 1.6}, "O5": {"Vzz_1e21_V_per_m2": 11.8, "asymmetry": 0.2, "isotope": "17O", "quadrupole_coupling_size_MHz": 7.3, "highest_NQR_line_MHz": 2.17}, "O6": {"Vzz_1e21_V_per_m2": 11.9, "asymmetry": 0.2, "isotope": "17O", "quadrupole_coupling_size_MHz": 7.35, "highest_NQR_line_MHz": 2.19}}}, "structure": {"cell": {"a": 5.459, "c": 25.865}, "sites": [["Sr", "4e", 0, 0, 0.1746], ["Sr", "4e", 0, 0, 0.3254], ["Sr", "4f", 0, 0.5, 0.0735], ["Sr", "4f", 0, 0.5, 0.5727], ["Rh", "2a", 0, 0, 0], ["Rh", "2b", 0, 0, 0.5], ["Rh", "2c", 0, 0.5, 0.25], ["Ir", "2d", 0, 0.5, 0.75], ["O", "4e", 0, 0, 0.0799], ["O", "4e", 0, 0, 0.4201], ["O", "4f", 0, 0.5, 0.1695], ["O", "4f", 0, 0.5, 0.6718], ["O", "8g", 0.1926, 0.1981, 0.75], ["O", "8g", 0.201, 0.299, 0]], "relaxed_in": "r²SCAN", "starting_structure": "a guess, made by putting other elements into another crystal's structure, and relaxing or resizing it with learned potentials"}, "ground_state": {"method": "r²SCAN", "program": "dft", "energy_above_hull_meV_per_atom": 0, "magnetic_order": "ferromagnetic", "kind_of_order_is_decided_in_this_method": false}, "notes_on_the_results": {"notes": ["In 10²¹ V/m², Vzz comes out as +0.27 (asymmetry 0.00) at Rh3. That isn't given as a value, since it changes much with the k-points.", "By Löwdin's projections in the DFT code, Ir's d orbitals hold 6.86 electrons, and dxy + dx²−y² − (dxz + dyz)/2 − dz² is +0.18, with z along the axis of Vzz. These counts move charge from anions to cations, so they compare only between sites with like neighbours, and to about 0.03 electron. A positive imbalance makes Vzz more positive, but uneven p orbitals, which aren't counted, often outweigh it.", "The gradient at Ir is less sure than the known error says.", "At Sr1, Sr2, Sr3, Sr4, Rh1, Rh2, O1, O2, O3, O4, O5 and O6, a coarser mesh of k-points may change the gradient by up to a quarter, or by 0.04 × 10²¹ V/m² where it is small.", "Where the asymmetry is near 1, Vzz's sign and axis say little.", "The remaining notes are on the crystal's structure and ground state.", "The magnetic order is undecided, since the lowest states are too close to rank with confidence.", "The Rh and Ir ions lie on a symmetry axis and, by a rough count from the net moment, may have their d level partly filled. Uniform strains that split it led to no clearly lower state, but no run started from a Jahn–Teller distortion that alternates from ion to ion. So r²SCAN could have missed a gap that needs such a distortion, or an order of the orbitals or charges."]}, "run_times": {"this_property": ["r²SCAN single point with electric field gradients (28 atoms, 256 k-points, spin-polarised): 2.7 min on 16 vCPUs (Intel Xeon).", "r²SCAN single point with electric field gradients on a coarser k-mesh as a check (28 atoms, 128 k-points, spin-polarised): 3.3 min on 4 vCPUs (Intel Xeon).", "r²SCAN single point (28 atoms, 392 k-points, spin-polarised): 4.7 min on 16 vCPUs (AMD EPYC).", "Together these used 2.2 vCPU-hours."]}}